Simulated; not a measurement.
{"formula": "BiS2", "space_group": "C2/m", "property": "Raman spectrum", "method": {"name": "harmonic modes at Γ, from force constants by displacements in r²SCAN+rVV10, and Born charges and Raman tensors by perturbation theory in r²SCAN, with Placzek's formula for a powder's areas at 532 nm and 300 K, off resonance", "program": "The DFT code, with our own scripts for the modes, their symmetries and their areas", "known_error": "In our tests on 40 insulators, half of 110 measured Raman lines were met within 1.4%, and nine in ten within 7%; the line of largest area was the one that is measured strongest in 8 of 10 crystals (whose spectra we took from memory), and no efficiency was set against a measured one."}, "notes": ["Strongest means of largest area. Widths aren't calculated, and a narrow line may stand taller.", "Only a few kinds of bond are examined in naming a mode's motion, so it may also stretch others.", "The vibrations are calculated without spin–orbit coupling, which can shift them with such heavy atoms.", "The remaining notes are on the crystal's structure and ground state.", "Without spin–orbit coupling, the gap in r²SCAN+rVV10 of a compound of Pb, Bi or Po can be far wider than the real one, as it is in PbTe and Bi₂Te₃.", "With spin–orbit coupling a gap in r²SCAN+rVV10 is usually too narrow, so it needn't be nearer the real one than the gap without."], "caution": "Some of these results are doubtful; see the notes after them.", "structure": {"cell": {"a": 15.835, "b": 4.021, "c": 11.403, "beta": 127.46}, "sites": [["Bi", "4i", 0.1053, 0, 0.3844], ["Bi", "4i", 0.203, 0, 0.1047], ["S", "4i", 0.1565, 0, 0.8409], ["S", "4i", 0.2866, 0, 0.6509], ["S", "4i", 0.4229, 0, 0.4653], ["S", "4i", 0.4642, 0, 0.052]], "relaxed_in": "r²SCAN+rVV10", "starting_structure": "a calculated one from the Materials Project"}, "values": {"lines_allowed_by_symmetry": 18, "strongest_line_cm-1": 278, "strongest_line_percent_of_area": 25, "strongest_line_efficiency_1e-9_per_cm_per_sr": 11000, "total_efficiency_1e-9_per_cm_per_sr": 46000, "lines": [{"frequency_cm-1": 37, "symmetry": "Bg", "area_percent_of_strongest": null, "kinetic_energy_and_motion": "Bi 94%"}, {"frequency_cm-1": 43, "symmetry": "Bg", "area_percent_of_strongest": null, "kinetic_energy_and_motion": "Bi 95%"}, {"frequency_cm-1": 52, "symmetry": "Ag", "area_percent_of_strongest": 95, "kinetic_energy_and_motion": "Bi 94%"}, {"frequency_cm-1": 72, "symmetry": "Ag", "area_percent_of_strongest": 5, "kinetic_energy_and_motion": "Bi 91%"}, {"frequency_cm-1": 92, "symmetry": "Ag", "area_percent_of_strongest": 14, "kinetic_energy_and_motion": "Bi 96%"}, {"frequency_cm-1": 116, "symmetry": "Bg", "area_percent_of_strongest": 36, "kinetic_energy_and_motion": "S 95%; turns S₂ groups"}, {"frequency_cm-1": 119, "symmetry": "Ag", "area_percent_of_strongest": 7, "kinetic_energy_and_motion": "Bi 96%"}, {"frequency_cm-1": 171, "symmetry": "Bg", "area_percent_of_strongest": 26, "kinetic_energy_and_motion": "S 95%; turns S₂ groups"}, {"frequency_cm-1": 215, "symmetry": "Ag", "area_percent_of_strongest": 21, "kinetic_energy_and_motion": "S 94%; stretches Bi–S"}, {"frequency_cm-1": 219, "symmetry": "Ag", "area_percent_of_strongest": 13, "kinetic_energy_and_motion": "S 92%; stretches Bi–S"}, {"frequency_cm-1": 225, "symmetry": "Bg", "area_percent_of_strongest": "<1", "kinetic_energy_and_motion": "S 100%; stretches Bi–S"}, {"frequency_cm-1": 230, "symmetry": "Bg", "area_percent_of_strongest": 2, "kinetic_energy_and_motion": "S 100%; stretches Bi–S"}, {"frequency_cm-1": 252, "symmetry": "Ag", "area_percent_of_strongest": 19, "kinetic_energy_and_motion": "S 98%; turns S₂ groups"}, {"frequency_cm-1": 262, "symmetry": "Ag", "area_percent_of_strongest": 27, "kinetic_energy_and_motion": "S 99%; turns S₂ groups"}, {"frequency_cm-1": 278, "symmetry": "Ag", "area_percent_of_strongest": 100, "kinetic_energy_and_motion": "S 96%; stretches Bi–S"}, {"frequency_cm-1": 296, "symmetry": "Ag", "area_percent_of_strongest": 15, "kinetic_energy_and_motion": "S 97%; stretches Bi–S"}, {"frequency_cm-1": 477, "symmetry": "Ag", "area_percent_of_strongest": 7, "kinetic_energy_and_motion": "S 100%; stretches S–S"}, {"frequency_cm-1": 494, "symmetry": "Ag", "area_percent_of_strongest": 23, "kinetic_energy_and_motion": "S 100%; stretches S–S"}], "optical_modes_by_where_symmetry_allows_them": {"Raman": "12Ag + 6Bg", "infrared": "5Au + 10Bu"}, "mean_electronic_permittivity": 11.93}, "ground_state": {"method": "r²SCAN+rVV10", "program": "dft", "energy_above_hull_meV_per_atom": 11, "magnetic_order": "none"}, "notes_on_the_results": {"notes": ["Its lines under 50 cm⁻¹ aren't counted among the strongest, in the shares or in the efficiencies. They lie close to the laser's own line, and their areas go nearly as the inverse square of an unsure frequency. As calculated, and in percent of the strongest line above 50 cm⁻¹, those areas are 17 at 37 and 15 at 43 cm⁻¹.", "The line at 52 cm⁻¹ is 95% as strong as the strongest, so a small error could make them change places.", "In the vibration at 278 cm⁻¹, with the largest move of an atom taken as 0.1 Å, the first-order changes of length include −0.01 to +0.11 Å for Bi–S (2.62 to 2.91 Å long, and changing most at 2.63).", "With a least direct gap of only 1.54 eV in r²SCAN+rVV10, the Raman strengths are rough, and in our test a gap of 1.2 eV gave ZnO the wrong strongest line. They grow fast as a gap narrows, so any error in the gap shows in them, and a laser of 2.33 eV that is near the real gap, or above it, gives other strengths, by resonance.", "A separate calculation of its harmonic spectrum, by frozen waves, found no imaginary mode at its own wavevectors."]}, "run_times": {"this_property": ["r²SCAN+rVV10 finite-difference Γ-point phonons with their ground state (12 atoms, 60 k-points): 94 s on 16 vCPUs (AMD EPYC).", "r²SCAN DFPT permittivity and Born charges with their ground state (12 atoms, 60 k-points, further k-points of its own for the field's response): 55 s on 16 vCPUs (AMD EPYC).", "r²SCAN DFPT Raman tensors and χ⁽²⁾ with their ground state (12 atoms, 72 k-points, 400-point k-mesh for the density and further k-points of its own for the field's response): 9.8 min on 16 vCPUs (AMD EPYC).", "Together these used 3.3 vCPU-hours."]}}